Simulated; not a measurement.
{"formula": "SrIn2S4", "space_group": "Fddd", "property": "point defect", "of": {"defect": "S on In's site", "site": ["In", "32h", 0.0911, 0, 0.9464]}, "method": {"name": "r²SCAN+rVV10 supercell at one k-point, searched from several starting structures in PBEsol, corrected for its size, and set against HSE06's band edges", "program": "VASP 6.6.1, with our DFT code for the band edges and the permittivity, and pydefect 0.10.1 for the correction", "known_error": "This sort of defect wasn't checked systematically, but donors' levels deeper than 0.1 eV were 0.4 eV from measured ones on average, and anion vacancies' 0.6 eV, and localised holes were up to 0.8 eV too deep; formation energies were 0.5 eV off for Schottky and Frenkel pairs, nearly all in halides, and a like calculation of neutral oxygen vacancies was 0.8 eV off."}, "notes": ["Charges from +3 to −1 were calculated, in a supercell of 56 atoms whose images lie 12.3 Å apart. There, at one mean-value k-point, away from Γ, VASP relaxed 22 defect structures with PBEsol, and then, with r²SCAN+rVV10, the best at each charge that the defect held. A relaxation stops, often at its first step in the second functional, once it is predicted to gain under 4 meV more in the first or 8 meV in the second, and that gain is counted. One that runs out of steps may have up to 50 meV left. The size correction (after Kumagai and Oba) uses a static permittivity of 8.1 to 10.9 by axis. Of two sites it is on the one that is lowest at a charge of +3, by 0.12 eV in PBEsol. Its other charges were started only there, and on another site its levels may differ.", "The remaining notes are on the crystal's structure and ground state.", "The gap in r²SCAN+rVV10 is typically 20 to 30% too narrow, by our tests."], "caution": "Some of these results are doubtful; see the notes after them.", "structure": {"origin_choice": 2, "cell": {"a": 13.066, "b": 20.901, "c": 21.098}, "sites": [["Sr", "8a", 0.125, 0.125, 0.125], ["Sr", "8b", 0.125, 0.125, 0.625], ["Sr", "16f", 0.125, 0.3717, 0.125], ["In", "32h", 0.0911, 0, 0.9464], ["In", "32h", 0.1242, 0.2507, 0.488], ["S", "32h", -0.0011, 0.0895, 0.9997], ["S", "32h", 0.006, 0.0016, 0.1565], ["S", "32h", 0.0014, 0.0888, 0.5], ["S", "32h", 0.0182, -0.0014, 0.6628]], "relaxed_in": "r²SCAN+rVV10", "starting_structure": "a measured one from the Crystallography Open Database"}, "values": {"host_band_gap_eV": 3.22, "stable_charges": [3, 2, 1, 0, -1], "transition_levels": [{"charges": "+3/+2", "above_valence_band_eV": 0.43, "below_conduction_band_eV": 2.79}, {"charges": "+2/+1", "above_valence_band_eV": 0.74, "below_conduction_band_eV": 2.47}, {"charges": "+1/0", "above_valence_band_eV": null, "below_conduction_band_eV": null}, {"charges": "0/-1", "above_valence_band_eV": 1.49, "below_conduction_band_eV": 1.73, "kind": "hole localised at the defect"}], "formation_energy_with_fermi_level_at_valence_band_top_eV": {"+3": -0.38, "+2": 0.05, "+1": 0.8, "0": 1.68, "-1": 3.17}, "formation_energy_with_fermi_level_in_mid_gap_eV": 1.56, "growth_for_these_energies": {"favours_the_defect": "most", "chemical_potentials_from_elements_at_0_K_eV": {"S": 0.0, "In": -2.05}, "in_equilibrium_with": ["elemental S", "solid SrS from the Materials Project"]}, "opposite_growth": {"chemical_potentials_from_elements_at_0_K_eV": {"S": -1.27, "In": -0.14}, "in_equilibrium_with": ["solid SrS from the Materials Project", "solid InS from the Materials Project"], "adds_to_formation_energy_eV": 3.18}, "unpaired_electrons": {"+3": 0, "+2": 1, "+1": 0, "0": 1, "-1": 0}, "capture_of_a_carrier": {"charge_before": 0, "captures": "electron", "zero_phonon_line_eV": 1.73, "relaxation_energy_eV": 0.65, "mean_phonon_energy_meV": 23, "huang_rhys_factor": 27.7, "classical_barrier_to_nonradiative_capture_eV": 0.46, "emission_peak_if_radiative_eV": 1.09, "emission_width_at_300_K_eV": 0.44}}, "ground_state": {"method": "r²SCAN+rVV10", "program": "our DFT code", "energy_above_hull_meV_per_atom": 0, "magnetic_order": "none"}, "notes_on_the_results": {"notes": ["Aligned by the mean electrostatic potential, HSE06's valence-band top lies 0.39 eV below r²SCAN+rVV10's, and its conduction-band bottom 0.17 eV above r²SCAN+rVV10's, whose gap is 2.66 eV with the supercell's settings. Unless it is said below, a deep level stays put while those edges move, so its depth changes by that edge's shift.", "The level (+1/0) isn't settled, since if the localised hole comes out too deep, it comes out too near the valence band. The crossing (+1/−1) doesn't depend on that, and lies 1.19 eV above the valence-band top. At the level (0/−1) the hole is localised on and around one S (one with 2 S neighbours). Its energy is taken from the orbital that it empties, in the distorted cell with that orbital filled, since r²SCAN would spread it out, and moves with the valence-band top from r²SCAN to HSE06.", "At a charge of +3, it has 3 S at 2.04 to 2.09 Å, where In had 4 S at 2.42 to 2.51 Å (of which 1 S is now 3.37 Å away), and one S atom has moved 1.1 Å away from the defect's site, and two S have formed a bond of 2.11 Å. At a charge of +2, with one unpaired electron and 77% of the atoms' spin on two S, it has 2 S at 2.09 Å, where In had 4 S at 2.42 to 2.51 Å (of which 2 S are now 2.72 to 3.47 Å away), and lies 0.3 Å off the site, and one S atom has moved 1.0 Å away from the defect's site, and two S have formed a bond of 2.10 Å. At a charge of +1, it has 3 S at 2.03 to 2.12 Å, where In had 4 S at 2.42 to 2.51 Å (of which 1 S is now 3.02 Å away). At a charge of −1, it has 2 S at 2.07 to 2.13 Å, where In had 4 S at 2.42 to 2.51 Å (of which 2 S are now 2.95 to 3.51 Å away), and lies 0.6 Å off the site. At a charge of 0 the defect has the localised hole. 35% of its orbital is on one S, with 44% in all on three more S nearby. The first S's 2 bonds to S, of 2.07 to 2.13 Å, shorten by 0.04 Å. The S moves 0.45 Å relative to those neighbours.", "At a charge of 0 the defect can capture an electron from the conduction-band bottom, which frees 1.73 eV. The atoms then move, by 4.4 amu^½ Å in mass-weighted distance, and give 0.65 eV to phonons, so the emission peaks at 1.09 eV. Of that relaxation, 0.15 eV is the correction for the cell's size, mostly for the ions' polarisation beyond it. The motion and its forces are only those within the cell. By the forces that set off that motion, the phonons' mean energy is 23 meV, and so the Huang–Rhys factor is 28. That makes the band 0.29 eV wide at half its height in the cold, and 0.44 eV at 300 K. The two states' parabolas cross 0.46 eV up, which is the classical barrier to capture without light. Any error in HSE06's gap passes into these energies. Stiff modes rule the phonons' mean energy, so the Huang–Rhys factor is a lower bound. In our tests in GaN, this method's emission peaks were 0.15 to 0.9 eV too low.", "These numbers aren't settled, and are only for information. Counted from the valence-band top, the runs put the level (+1/0) at 0.89 eV.", "With the Fermi level less than 0.13 eV above the valence-band top, or less than 0.05 eV below the conduction-band bottom, its energy is below zero, so it would form until it had pushed the Fermi level back.", "The charges +1 and 0 are stable by 0.30 eV at most, which is within this method's error, so they may not all be stable. Only the nearest neighbours are listed, so longer bonds may be left out. HSE06 often makes so wide a gap too narrow, by a few tenths of an eV or, in the widest, by over 2 eV, so levels may lie further from one edge or both than is given, and one just inside the true gap may be missed. The edges' error also passes into the formation energies of charged states, and of those with a shallow or localised carrier."]}, "run_times": {"this_property": ["Our DFT code, r²SCAN single point, 2 runs (56 atoms): 15 s (2×2×2 k-mesh) and 24 s (3×3×3 k-mesh) on 16 vCPUs (AMD EPYC).", "Our DFT code, r²SCAN single point with band energies, 2 runs (56 atoms, 2×2×2 k-mesh): 33 s (bands at 11 k-points) and 68 s (bands at 36 k-points) on 16 vCPUs (AMD EPYC).", "Our DFT code, HSE06 single point with band energies (56 atoms, 4 k-points, bands at 2 k-points): 4.2 min on 32 vCPUs (AMD EPYC).", "Our DFT code, r²SCAN single point with band energies (56 atoms, 3×3×3 k-mesh, bands at 4 k-points): 26 s on 16 vCPUs (AMD EPYC).", "Our DFT code, r²SCAN DFPT Γ-point phonons, permittivity and Born charges with their ground state (56 atoms, 16 k-points, further k-points of its own for the field's response): 10 min on 16 vCPUs (AMD EPYC).", "pydefect, finite-size charge corrections, 30 runs: 2 to 3 s each on 4 vCPUs (Intel Xeon), summing to 72 s.", "Its runs, timed or not, include those on the perfect crystal, and any on an element, but not those behind its hull of competing phases."]}}